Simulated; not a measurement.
{"formula": "CoGe", "space_group": "P2_13", "property": "electron–phonon coupling and superconductivity", "method": {"name": "An attempt at harmonic phonons and their coupling to the electrons by linear response in r²SCAN, without spin–orbit coupling, and then at the isotropic Eliashberg equations, with an assumed μ* of 0.13, the conventional value (arXiv:cond-mat/9604124), which we take at the phonons' root mean square energy", "program": "dft", "known_error": "In our tests on 39 superconductors it gave 0.3 to 5.5 times the measured transition temperature, and typically 1.3 times, on 20 its λ was typically 1.5 times the value inferred from experiment, and a few metals that hardly superconduct, or don't, got transitions of up to 12 K."}, "notes": ["The remaining notes are on the crystal's structure and ground state.", "A real form can lie above another if it is made at high pressure or temperature. DFT can also misrank two forms, as r²SCAN puts rutile above anatase, and hcp Co above bcc.", "r²SCAN puts the magnetic metals Cr, Fe and Co too low in energy beside many of their compounds, so one that has been made can seem unstable, most of all where that element is among its competing phases."], "caution": "Some of these results are doubtful; see the notes after them.", "values": {"electron_phonon_coupling_lambda": null, "superconducting_temperature_K": null}, "structure": {"cell": {"a": 4.587}, "sites": [["Co", "4a", 0.1138, 0.1138, 0.1138], ["Ge", "4a", 0.4103, 0.4103, 0.4103]], "relaxed_in": "r²SCAN", "starting_structure": "a calculated one from the Materials Project"}, "ground_state": {"method": "r²SCAN", "program": "dft", "energy_above_hull_meV_per_atom": 84, "magnetic_order": "antiferromagnetic", "kind_of_order_is_decided_in_this_method": false}, "notes_on_the_results": {"notes": ["No value is given. The ground state has moments, which a run in PBEsol didn't keep, and this calculation is of the crystal without them.", "It is a semimetal or a poor metal, with a plasma energy of 0.8 eV in r²SCAN, whose few carriers depend too much on the functional and the mesh. The run's numbers follow all the same. They may be far off.", "The DFT code relaxed the crystal again in r²SCAN, where its volume is 0.4% smaller. Linear response gave its harmonic phonons and their coupling to the electrons, on a mesh that stands for a supercell 14 Å wide. The electrons' smearing of 0.4 eV, with which the phonons were calculated, can hide a weak charge-density wave. For the sums over the Fermi surface, the phonons and their coupling were interpolated onto a much denser mesh.", "Coupling: λ = 0.12, with 0.26 states per eV per atom at r²SCAN's Fermi level. The phonons that couple have a logarithmic mean of 21.0 meV and a root mean square of 23.8 meV, so λ⟨ω²⟩ = 69 meV². That product goes inversely as the mass of the atoms that move, so it weighs light atoms most, and compares the strength of scattering only between crystals of like masses. The highest phonon is 38.0 meV.", "Phonons under 22.2 meV give half of λ. By wavevector, the 22% of the zone that couples most strongly gives half. The three lowest of the 24 branches give 13%. By the atoms that move, Co gives 0.06 and Ge gives 0.06.", "Transition: the isotropic Eliashberg equations give none down to 0.1 K with an assumed repulsion of μ* = 0.13, or even 0.10.", "The coupling makes the electrons 1 + λ = 1.12 times as heavy, and with that their heat capacity over the temperature is γ = 1.37 mJ/(mol K²) per formula unit. The bands alone give a plasma energy of E = 0.8 eV and a Fermi speed of v = 0.11 × 10⁶ m/s, in the mean over directions. With no isotropic transition, no gap, penetration depth or coherence length is given.", "With an eighth of the points on the mesh for the Fermi surface, λ comes out 29% lower. The density of states on the mesh for the Fermi surface is 26% above the converged one, so λ is probably about as much too high. The figure that is given for the states at the Fermi level is the converged one, and not the mesh's. The phonons' own mesh wasn't refined. The phonons were calculated directly at none of the wavevectors that would double the primitive cell, so an instability there could be missed.", "The remaining notes are on the crystal's structure and ground state.", "The crystal lies 84 meV per atom above another structure of this formula, one built by analogy with a form of NiGe, in space group Pnma.", "The magnetic order is undecided, since the lowest states are too close to rank with confidence. DFT often gives a metal weak moments that the real one lacks, so this one's may not be real.", "In its magnetic order, a distortion strains the crystal by up to 0.5% and shifts atoms by up to 0.02 Å, which is averaged out in the structure that is given."]}, "run_times": {"this_property": ["r²SCAN single point, 2 runs (8 atoms): 8 s (5×5×5 k-mesh) and 18 s (1,024 k-points) on 4 vCPUs (AMD EPYC).", "r²SCAN relaxation (8 atoms, 432 k-points, 4 steps): 16 s on 4 vCPUs (AMD EPYC).", "r²SCAN DFPT electron–phonon coupling with its ground state, Boltzmann resistivity and Eliashberg equations (8 atoms, 6×6×6 k-mesh, 3×3×3 q-mesh, 18×18×18 fine k- and q-mesh): 90 min on 60 vCPUs (Intel Xeon).", "Together these used 90 vCPU-hours."]}}